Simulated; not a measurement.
{"formula": "Y2NiMnO6", "space_group": "P2_1/c", "property": "surface energy and band edges", "of": {"face": "(1 1 1)", "termination": "3 O, with O at 0.19 Å beneath it as cut"}, "method": {"name": "r²SCAN+U (U = 2.4 eV on Ni and 1.7 eV on Mn) on a slab, with HSE06 for the band edges that are marked so", "program": "dft", "known_error": "Magnets with a gap are untested, and on ten faces of other crystals ionisation energies were on average 0.8 eV too low in r²SCAN and 0.4 eV off in HSE06, and up to 1.7 and 1.1 too low. No slab in those tests had a U."}, "notes": ["The slab was started in the crystal's magnetic order, and no other was tried at the face.", "The band edges are the crystal's own, and leave out the face's states in the gap.", "The moments are sizes, for each element's outermost atoms, however deep those lie. Each is within a sphere whose radius is about 0.4 of its atom's shortest bond, so a change in that bond at the face changes the value by that alone.", "The cut breaks 14.8 Y–O (2.28 to 2.65 Å), 4.9 Mn–O (1.91 to 1.92 Å) and 4.9 Ni–O (2.03 Å) bonds per nm², for the two new faces together.", "With a U, the d or f electrons at a face may have several states, and no other was sought.", "The slab is bare and stoichiometric. A learned potential (PET-OMat) chose its cut and starting positions, from which r²SCAN+U relaxed it, with its middle held. A reconstruction may have been missed.", "The remaining notes are on the crystal's structure and ground state.", "In our tests on oxides, the gap in r²SCAN with a U missed measured ones by 0.5 eV on average, and was about as often too wide as too narrow.", "r²SCAN+U can choose the wrong magnetic order, or give one to a crystal that really has none."], "structure": {"cell": {"a": 5.225, "b": 5.543, "c": 9.104, "beta": 124.6}, "sites": [["Y", "4e", 0.2303, 0.0707, 0.7489], ["Ni", "2a", 0, 0, 0], ["Mn", "2d", 0.5, 0, 0.5], ["O", "4e", 0.1515, 0.1874, 0.4488], ["O", "4e", 0.2613, 0.7084, 0.444], ["O", "4e", 0.3637, 0.035, 0.2582]], "relaxed_in": "r²SCAN+U (U = 2.4 eV on Ni and 1.7 eV on Mn)", "starting_structure": "a calculated one from the Materials Project", "slab": {"atoms": 120, "thickness_A": 16.1, "surface_cell": {"a": 7.62, "b": 10.66, "gamma": 92.6}}}, "values": {"surface_energy_J_per_m2": 1.56, "ionisation_energy_eV": 6.55, "electron_affinity_eV": 4.44, "ionisation_energy_hse06_eV": 7.11, "electron_affinity_hse06_eV": 4.05, "gap_at_face_eV": 1.12, "filled_surface_states_above_valence_top_eV": 0.47, "empty_surface_states_below_conduction_bottom_eV": 0.51, "tensile_surface_stress_averaged_over_directions_N_per_m": 1.3, "outer_atoms_move_out_from_slab_middle_A": {"O": {"least": -0.2, "greatest": -0.1}}, "moment_within_spheres_of_topmost_atoms_μB": {"Mn": 2.56, "Ni": 1.61}, "their_moment_within_spheres_in_the_crystal_μB": {"Mn": 2.71, "Ni": 1.65}}, "ground_state": {"method": "r²SCAN+U", "program": "dft", "energy_above_hull_meV_per_atom": 0, "magnetic_order": "ferromagnetic"}, "run_times": {"this_property": ["The learned potential PET-OMat, first guess at the structure, which DFT may not use (20 atoms): 8 s on 4 vCPUs (AMD EPYC).", "The learned potential PET-OMat, screening and relaxations of candidate slabs, 4 runs: from 93 s (at most 96 atoms, 1 face) to 4.6 min (at most 96 atoms, 14 faces) on 16 vCPUs, summing to 11 min.", "r²SCAN+U relaxation in a fixed cell, 4 runs (spin-polarised, cell with vacuum, 5 steps): from 50 s (40 atoms, 9 k-points) to 2.5 min (120 atoms, 6 k-points) on 16 vCPUs (AMD EPYC), summing to 6.2 min.", "r²SCAN+U single point, 3 runs (spin-polarised, cell with vacuum): from 52 s (40 atoms, 12 k-points) to 72 s (80 atoms, 6 k-points) on 16 vCPUs (AMD EPYC), summing to 3.1 min.", "r²SCAN+U single point, 3 runs (20 atoms, spin-polarised): from 43 s to 45 s (both of those: 60 k-points) on 4 vCPUs (AMD EPYC), summing to 2.2 min.", "r²SCAN+U single point, 6 runs (spin-polarised, cell with vacuum): from 20 s (40 atoms, 6 k-points) to 2.1 min (120 atoms, 6 k-points) on 16 vCPUs (AMD EPYC), summing to 6.0 min.", "r²SCAN+U single point with band energies, 3 runs (spin-polarised, cell with vacuum): from 1.8 min (60 atoms, 12 k-points, bands at 22 k-points) to 4.7 min (120 atoms, 6 k-points, bands at 17 k-points) on 16 vCPUs (AMD EPYC), summing to 9.7 min.", "HSE06 single point with band energies (20 atoms, 36 k-points, bands at 5 k-points, spin-polarised): 60 s on 16 vCPUs (AMD EPYC).", "r²SCAN+U single point with band energies (20 atoms, 36 k-points, bands at 1 k-point, spin-polarised): 21 s on 4 vCPUs (AMD EPYC).", "HSE06 single point, 3 runs (spin-polarised, cell with vacuum): from 2.3 min (40 atoms, 6 k-points) to 7.9 min (80 atoms, 4 k-points) on 16 vCPUs (AMD EPYC), summing to 13 min.", "r²SCAN+U relaxation in a fixed cell, 2 runs (60 atoms, spin-polarised, cell with vacuum): 70 s (9 k-points, 6 steps) and 98 s (12 k-points, 5 steps) on 16 vCPUs (AMD EPYC).", "Together these used 14 vCPU-hours.", "These runs were for 3 cuts of its faces together."]}}